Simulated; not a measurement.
{"formula": "K2Pt(CN)4", "space_group": "Pccn", "property": "relaxed structure and formation energy", "method": {"name": "r²SCAN", "program": "dft", "known_error": "On compounds other than oxides and halides in our tests, it missed measured formation enthalpies by 0.06 eV per atom and volumes by 1.6% on average. Its competing phases and elements may have used any of our builds. Put on one zero, their energies agreed within 0.13 meV per atom in nine of ten, but about one magnetic run in fifty ended in another state."}, "notes": ["The values with spin–orbit coupling rest on a further run, with no atom moved. All the others leave it out.", "The hull is built from a list of measured and predicted phases of these elements, in the same method. Most of those were relaxed by a learned potential and then loosely by DFT, which in a few left the potential's cell as it was.", "In our tests the cohesive energies of 22 transition metals missed by 0.4 eV per atom on average, and a compound carries its elements' errors in proportion.", "A label such as C1 counts that element's sites, in the structure's order.", "The formation energy is relative to bcc K, fcc Pt, graphite and N₂ molecules.", "Our list of phases has no other structure of this formula, so none was compared.", "The gap in r²SCAN is typically 20 to 30% too narrow, by our tests.", "With spin–orbit coupling a gap in r²SCAN is usually too narrow, so it needn't be nearer the real one than the gap without."], "caution": "Some of these results are doubtful; see the notes after them.", "structure": {"cell": {"a": 9.079, "b": 13.689, "c": 7.017}, "sites": [["K", "8e", 0.1446, 0.6025, 0.2033], ["Pt", "4c", 0.25, 0.25, 0.4122], ["C", "8e", 0.0403, 0.2098, 0.9174], ["C", "8e", 0.1958, 0.1102, 0.4065], ["N", "8e", 0.0827, 0.6862, 0.5754], ["N", "8e", 0.165, 0.0278, 0.3973]], "relaxed_in": "r²SCAN", "before_relaxation": {"source": "a measured one from the Crystallography Open Database", "space_group": "Pccn", "cell": {"a": 9.071, "b": 13.701, "c": 7.039}, "sites": [["K", "8e", 0.1456, 0.5939, 0.1976], ["Pt", "4c", 0.25, 0.25, 0.4086], ["C", "8e", 0.0422, 0.2057, 0.9086], ["C", "8e", 0.1831, 0.1124, 0.4086], ["N", "8e", 0.0785, 0.68, 0.5914], ["N", "8e", 0.1443, 0.0325, 0.4086]]}}, "values": {"formation_energy_eV_per_atom": -0.267, "energy_above_hull_meV_per_atom": 8, "cohesive_energy_eV_per_atom": 5.45, "band_gap_eV": 2.39, "gap_is_direct": true, "least_direct_gap_eV": 2.39, "density_g_per_cm3": 2.87, "volume_Å3_per_atom": 19.82, "magnetic_order": "none", "formation_energy_with_spin_orbit_eV_per_atom": -0.263, "band_gap_with_spin_orbit_eV": 2.23, "least_direct_gap_with_spin_orbit_eV": 2.23, "dimensions_of_bonding": 3, "is_polar": false, "nearest_neighbours_Å": {"C–N": 1.16, "Pt–C": 1.98, "K–N": 2.8}, "neighbours": {"K": "6 N at 2.80 to 3.08 Å and 2 C at 3.18 and 3.19 Å [2 more C at 3.47 to 3.55 Å]", "Pt": "4 C at 1.98 Å [PtC₄ square]", "C1": "1 N at 1.16 Å, 1 Pt at 1.98 Å (N–C–Pt 179°) and 1 K at 3.18 Å", "C2": "1 N at 1.16 Å, 1 Pt at 1.98 Å (N–C–Pt 178°) and 1 K at 3.19 Å", "N1": "1 C at 1.16 Å and 3 K (1 at 2.87, 1 at 2.91 and 1 at 3.08 Å)", "N2": "1 C at 1.16 Å and 3 K (1 at 2.80, 1 at 2.83 and 1 at 3.07 Å)"}, "shortest_distances_of_other_pairs_Å": {"Pt–Pt": 3.51, "K–K": 4.0}, "lowest_mixture_of_other_formulas": [{"formula": "KC2N3", "space_group": "P2_1/c", "share_of_atoms": 0.545, "formation_energy_eV_per_atom": -0.256, "structure_is_from": "the Materials Project"}, {"formula": "K2CN2", "space_group": "C2/m", "share_of_atoms": 0.227, "formation_energy_eV_per_atom": -0.598, "structure_is_from": "the Materials Project"}, {"formula": "C", "share_of_atoms": 0.136}, {"formula": "Pt", "share_of_atoms": 0.091}], "energy_above_that_mixture_meV_per_atom": 8}, "measured": ["Measured at an unlisted temperature: a = 9.071 Å, b = 13.701 Å and c = 7.039 Å (Mühle et al., Zeitschrift für anorganische und allgemeine Chemie 630, 1462, 2004; COD 1535613). The relaxed volume is 0.3% smaller. In the measured cell, the relaxed fractional coordinates put every atom within 0.22 Å of its measured place.", "Measured: volume 19.88 Å³/atom (diffraction)."], "notes_on_the_results": {"notes": ["DFT reaches this structure both by itself and after a learned potential has taken the relaxation's first steps. No distortion of lower symmetry was looked for, except any that an order of spins or orbitals brings, so the crystal may be unstable against one.", "The relaxed crystal is itself among the listed phases, one from the Materials Project, and the Materials Project or the COD lists a sample in its space group.", "No moments survive from a start with parallel spins.", "The band gap is direct, at Γ. The valence bands are as high at the zone-boundary point k = (0.5, 0, 0), to within 0.01 eV. Here k is in the reciprocal axes of the conventional cell.", "Its band edges weren't searched for again with spin–orbit coupling, so its gap with that may be too wide."]}, "run_times": {"relaxation_and_ground_state": ["The learned potential PET-MAD, first guess at the structure, which DFT may not use (44 atoms): 15 s on 4 vCPUs (AMD EPYC).", "r²SCAN single point, 3 runs (44 atoms): from 13 s to 21 s (both of those: 12 k-points, spin-polarised) on 16 vCPUs (AMD EPYC), summing to 52 s.", "r²SCAN single point (44 atoms, 8 k-points): 20 s on 4 vCPUs (AMD EPYC).", "r²SCAN relaxation, 2 runs (44 atoms): 13 s (8 k-points, 5 steps) and 32 s (12 k-points, 6 steps) on 16 vCPUs (AMD EPYC).", "r²SCAN single point with band energies, 2 runs (44 atoms, 12 k-points): 13 s (bands at 10 k-points) and 37 s (bands at 51 k-points) on 16 vCPUs (AMD EPYC).", "r²SCAN+SOC single point with band energies (44 atoms, 8 k-points, bands at 10 k-points): 31 s on 16 vCPUs (AMD EPYC).", "Together these used 50 vCPU-minutes."]}}